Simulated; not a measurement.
{"formula": "BaGa4", "space_group": "I4/mmm", "property": "surface energy and work function", "of": {"face": "(1 0 1)", "termination": "half a plane of Ba, with Ga at 1.05 Å beneath it as cut"}, "method": {"name": "r²SCAN on a slab", "program": "dft", "known_error": "In our r²SCAN tests, work functions were 0.2 eV too low on average and up to 0.7 (37 faces of 16 crystals), and five elements' mean surface energies within 21% of measurement; compounds' are untested."}, "notes": ["The surface stress is rough: in our test on one face of a metal, it went from 0.8 to 1.9 N/m with the mesh and the thickness.", "The cut leaves half of one plane on each side, and a face that ends in a whole plane can have very different values.", "The cut breaks 30.1 Ba–Ga (3.49 to 3.52 Å) and 15.0 Ga–Ga (2.66 to 3.23 Å) bonds per nm², for the two new faces together.", "The slab is bare and stoichiometric. A learned potential (PET-OMat) chose its cut and starting positions, from which r²SCAN relaxed it. A reconstruction may have been missed, and no other thickness was tried."], "structure": {"cell": {"a": 4.574, "c": 10.685}, "sites": [["Ba", "2a", 0, 0, 0], ["Ga", "4d", 0, 0.5, 0.25], ["Ga", "4e", 0, 0, 0.378]], "relaxed_in": "r²SCAN", "starting_structure": "a measured one from the Crystallography Open Database", "slab": {"atoms": 40, "thickness_A": 16.8, "surface_cell": {"a": 6.25, "b": 8.99, "gamma": 108.8}}}, "values": {"surface_energy_J_per_m2": 0.82, "work_function_eV": 2.47, "tensile_surface_stress_averaged_over_directions_N_per_m": 1.2, "outer_atoms_move_out_from_slab_middle_A": {"Ba": -0.13}}, "ground_state": {"method": "r²SCAN", "program": "dft", "energy_above_hull_meV_per_atom": 0, "magnetic_order": "none"}, "notes_on_the_results": {"notes": ["Another cut of this face gives 0.86 J/m², as the mean of its two sides."]}, "run_times": {"this_property": ["The learned potential PET-OMat, first guess at the structure, which DFT may not use (5 atoms): 11 s on 4 vCPUs (Intel Xeon).", "The learned potential PET-OMat, screening and relaxations of candidate slabs, 3 runs (at most 112 atoms): from 29 s (1 face) to 3.0 min (13 faces) on 16 vCPUs (Intel Xeon), summing to 4.0 min.", "r²SCAN relaxation in a fixed cell, 5 runs (cell with vacuum): from 26 s (15 atoms, 64 k-points, 4 steps) to 67 s (20 atoms, 64 k-points, 5 steps) on 16 vCPUs (AMD EPYC), summing to 4.5 min.", "r²SCAN single point, 6 runs: from 30 s (10 atoms, 1,053 k-points) to 81 s (20 atoms, 144 k-points, cell with vacuum) on 16 vCPUs (AMD EPYC), summing to 5.2 min.", "r²SCAN single point, 4 runs: from 32 s (5 atoms, 1,872 k-points) to 61 s (5 atoms, 1,944 k-points) on 4 vCPUs (AMD EPYC), summing to 2.8 min.", "Together these used 3.9 vCPU-hours.", "These runs were for 5 cuts of its faces together."]}}